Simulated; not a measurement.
{"formula": "Sr2Ni4InAs3", "space_group": "P-4m2", "property": "optical response and colour of a metal", "method": {"name": "r²SCAN", "program": "our DFT code", "known_error": "In our tests on 21 metals, its reflectance near 633 nm missed the measured one by 4 percentage points in the median, but by 19 to 28 in copper, TiN and AuAl₂, and in an earlier test by 38 in VN."}, "notes": ["The spectrum is that of independent particles, without local fields or spin–orbit coupling. The free electrons' damping isn't calculated, but taken as 0.1 eV. The transitions between bands are smeared by 0.1 eV, and their lifetimes, which would smooth peaks and dips, are left out.", "A reflectance is a flat surface's at normal incidence, and the colour is that of its mirror reflection in daylight. They and ε are means over polarisations. The film is free-standing and has that mean ε, and the sunlight is AM1.5G. The sphere is far smaller than the wavelength, and a value for a range is a mean over photon energy. The dip is the lowest clear local minimum from 390 to 750 nm, and its place is only rough.", "The lowest plasmon is taken as the first energy at which ε₁ rises through zero with an ε₂ under 2, or under 5 if that zero is sharp. The strongest peak of energy loss can lie far higher. Over 8 eV ε₁ often grazes zero, so the plasmon can be many eV wide, and another zero could have counted. Its energy hasn't been tested against measurement."], "values": {"unscreened_plasma_energy_of_free_electrons_eV": 4.15, "least_unscreened_plasma_energy_over_polarisations_eV": 3.46, "polarisation_of_plasmon_and_onset": "across c", "lowest_plasmon_eV": 14.78, "interband_onset_eV": null, "reflectance_percent": {"450 nm": 30, "550 nm": 45, "633 nm": 54, "650 nm": 55}, "permittivity_at_633_nm": {"ε1": -4.4, "ε2": 11}, "dip_in_reflectance": {"wavelength_nm": 430, "reflectance_percent": 27}, "interband_ε2": {"0.5 eV": 54, "0.75 eV": 31, "1 eV": 21, "1.25 eV": 18, "1.5 eV": 15, "2 eV": 10, "3 eV": 6.4, "5 eV": 7.2}, "plasmonic_quality_−ε1/ε2_at_633_nm": 0.4, "colour_CIELAB": {"L*": 73, "a*": 2, "b*": 19, "C*": 19}, "sunlight_absorbed_by_an_opaque_piece_percent": 45, "daylight_through_a_10_nm_film_percent": 46, "width_of_hyperbolic_range_eV": 0.0, "absorption_of_a_small_sphere_in_water_um2_per_um3": {"400 to 700 nm": 27, "700 to 1350 nm": 7.8}, "mean_interband_ε2_from_800_to_2500_nm": 25}, "structure": {"cell": {"a": 4.226, "c": 9.999}, "sites": [["Sr", "2g", 0, 0.5, 0.2382], ["Ni", "1a", 0, 0, 0], ["Ni", "1b", 0.5, 0.5, 0], ["Ni", "2g", 0, 0.5, 0.6394], ["In", "1c", 0.5, 0.5, 0.5], ["As", "1d", 0, 0, 0.5], ["As", "2g", 0, 0.5, 0.8789]], "relaxed_in": "r²SCAN", "starting_structure": "a calculated one from the Alexandria database"}, "ground_state": {"method": "r²SCAN", "program": "our DFT code", "energy_above_hull_meV_per_atom": 98, "magnetic_order": "none"}, "repeats": [{"of": "a metal's optical spectrum", "report": ["Where the record gives no value, any figure that this repeat has for it isn't a value either.", "Optical spectrum by independent particles, in VASP with r²SCAN, on the structure that r²SCAN relaxed in our DFT code, without local fields or spin–orbit coupling. It takes from our DFT code what the highest bands add to ε₁. The free electrons' damping isn't calculated, but taken as 0.1 eV. VASP smears the transitions by 0.25 eV, against 0.1 in our DFT code, so more of the lowest ones' absorption can show at 0.5 eV.", "The free electrons' plasma energy is 4.03 eV (4.4 across c and 3.2 along c). The plasmon is given for light polarised across c, where the crystal conducts best. That polarisation's ε₁ first rises through zero at 2.53 eV, but with an ε₂ of 7.8 that is too damped to count as a plasmon. The lowest zero that is sharp, or has little loss, is the plasmon at 14.75 eV.", "The transitions between bands give a mean ε₂ of 64 at 0.5 eV, 23 at 1 eV, 10 at 2 eV, 6.7 at 3 eV and 7.1 at 5 eV. Up to 8 eV, it has peaks of 8.7 at 3.8 eV and 7.9 at 6.8 eV. For light polarised across c, their ε₂ is already over 1 at 0.3 eV, the lowest energy that is looked at, so no onset is given. A clear window, in which it stays under 1 just above the plasmon, is looked for only where the plasmon lies under 5 eV.", "At 633 nm (1.96 eV) the mean ε is −3.7 + 11i, so that −ε₁/ε₂ is 0.35, and a flat surface reflects 53%, as a mean over polarisations.", "It reflects 30% at 450 nm, 45% at 550 nm and 54% at 650 nm, with a dip to 30% at 434 nm. In daylight that is a lightness L* of 73, with a* = 2 (red is positive and green negative) and b* = 17 (yellow is positive and blue negative), for a chroma of 17.", "An opaque piece absorbs 45% of sunlight (AM1.5G), and a free film 10 nm thick, with its ε averaged over directions, would pass 45% of daylight.", "A sphere of it in water, far smaller than the wavelength, has a cross-section for absorption, in μm² for each μm³, of 26 from 400 to 700 nm and 7.8 from 700 to 1350 nm, as means over photon energy. Between 0.5 and 5 eV its most prominent peak is at 2.43 eV, where it is 32 and ε is −0.46 + 5.1i for the polarisation that absorbs most. By 5 eV it has risen further, to 59. The sphere's plasmon needs ε₁ near −3.5 and a small ε₂.", "From 800 to 2500 nm the transitions between bands give a mean ε₂ of 28. Within that range their ε₂ is 64 at 0.5 eV, 35 at 0.75 eV, 23 at 1 eV, 18 at 1.25 eV and 15 at 1.5 eV.", "From 4.88 eV to 5.37 eV, ε₁ is negative for one polarisation and positive for another. But to count as hyperbolic it has to be larger in size than ε₂ in both, and no such range is 0.05 eV wide. Within that stretch it comes nearest at 5.16 eV, where ε is −0.31 + 6.6i across c and 0.79 + 6.5i along c.", "These values are from the mean of the spectra on several k-meshes, whose plasma energies are 4.0, 4.0 and 4.1 eV."]}], "notes_on_the_results": {"notes": ["The free electrons' plasma energy is 4.15 eV (4.4 across c and 3.5 along c). The plasmon is given for light polarised across c, where the crystal conducts best. That polarisation's ε₁ first rises through zero at 2.54 eV, but with an ε₂ of 7.4 that is too damped to count as a plasmon. The lowest zero that is sharp, or has little loss, is the plasmon at 14.78 eV.", "Up to 8 eV, the mean ε₂ of the transitions between bands has local peaks of 9.3 at 3.7 eV and 8.2 at 6.9 eV. For light polarised across c, the ε₂ of the transitions between bands is already over 1 at 0.3 eV, the lowest energy that is looked at, so no onset is given. A clear window, in which it stays under 1 just above the plasmon, is looked for only where the plasmon lies under 5 eV.", "Between 0.5 and 5 eV, a small sphere of it in water absorbs with its most prominent peak at 2.48 eV, where its cross-section for each volume is 34 μm² per μm³ and ε is −0.65 + 4.6i. By 5 eV that cross-section has risen further, to 60. The sphere's plasmon needs ε₁ near −3.5 and a small ε₂.", "From 4.93 eV to 5.38 eV, ε₁ is negative for one polarisation and positive for another, and that is the widest of several such stretches. But to count as hyperbolic it has to be larger in size than ε₂ in both, and no such range is 0.05 eV wide. Within that stretch it comes nearest at 5.08 eV, where ε is −0.41 + 6.9i across c and 0.75 + 6.6i along c."]}, "run_times": {"this_property": ["Our DFT code, r²SCAN single point with independent-particle optics (10 atoms, 300 k-points, 75-point k-mesh for the optics, 161 bands, k·p interpolation between the k-points): 59 s on 4 vCPUs (AMD EPYC)."]}}